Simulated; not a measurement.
{"material": "amorphous SiO₂/largely crystalline HfO₂ with an oxide layer of 75% Ga and 25% Sm", "family": "dipole layers between amorphous silica and largely crystalline hafnia", "design": {"dopant": "Ga", "codopant": "Sm", "share": 25}, "added_cations_1e14_per_cm2": {"Ga": 5.44, "Sm": 1.81}, "method": "Learned potentials made this structure. NEP89 quenched the two films, and PET-MAD relaxed them, and then, with every mass set to 25 u, melted the middle of the stack at 5000 K, held it at 3200 K for 4.5 ps, cooled it to 1400 K in 9 ps and then to 100 K, and relaxed it. r²SCAN in our DFT code at 500 eV (PAW, Γ point, dipole correction) then relaxed it for up to 12 steps, towards 0.12 eV/Å. Atoms tagged 0 stayed where the potentials put them, and those tagged 2 moved as one body. The undoped stacks' and crystalline oxides' values were calculated beforehand in our DFT code, with the same PAW files. A threshold shift is the vacuum step of a blank, which is the same stack with a layer of HfO₂, less this stack's. The learned potential is poor for open 4f shells, so it melted Y in place of Sm, and only the DFT relaxation tells the two apart. There Sm is trivalent, with its 4f electrons held in the core, so their levels are left out of the gap.", "check_against_measurements": "This method missed its check: for six elements, differences between mean shifts were 0.32 V off, where 0.25 was allowed and predicting no change gives 0.44. That supports a large change's direction, and not its size. The other quantities are unchecked. No measured shift was compared for Ga. No measured shift was compared for Sm.", "limits": "There is no silicon channel, gate metal or fixed charge, and the layer was put at the interface by hand. The potentials have no explicit long-range electrostatics. PET-MAD's energies favour large dipoles more than r²SCAN's do, so it probably exaggerates differences between layers. The slab's free faces can set its gap. The melt's height is fixed by an assumed volume for each oxide, which the added thickness mostly repeats.", "note": "This is one small glass. Its step scatters from glass to glass by 0.6 to 1.2 V, depending on the layer, so only the mean of many is a prediction. A state's shares are as our DFT code divides it among the atoms, and another division would give other shares.", "caution": "Some of these results are doubtful; see the notes after them.", "zero_of_the_shifts": "The blank only adds HfO₂ to HfO₂, which should shift nothing, yet its vacuum step lies 0.26 ± 0.05 V from that of the stack with no layer, for an unknown cause. So the zero of these shifts is unsure by about that much, and those from the blank were mostly more negative than the measured ones. This layer's mean shift is negative from the blank and positive from the stack with no layer, so the calculation doesn't show which way it moves a threshold.", "threshold_shift_of_all_cells_V": {"mean": -0.118, "standard_error": 0.086, "cells": 127, "mean_from_the_stack_with_no_layer": 0.145}, "r2SCAN": {"vacuum_step_hafnia_less_silica_eV": -1.6, "slab_gap_eV": 4.264, "highest_filled_state_shares": {"O": 0.95, "Si": 0.01, "Hf": 0.03, "Ga": 0.01, "Sm": 0.0}, "lowest_empty_state_shares": {"O": 0.4, "Si": 0.0, "Hf": 0.57, "Ga": 0.02, "Sm": 0.0}, "threshold_shift_V": 0.31, "largest_force_left_eV_per_angstrom": 0.065, "dopants": {"Ga": {"effective_coordination_number": 4.05, "oxygen_bond_angstrom": 1.87, "share_of_its_oxygens_on_Si": 0.29, "share_of_its_oxygens_on_Hf": 0.67}, "Sm": {"effective_coordination_number": 6.33, "oxygen_bond_angstrom": 2.366, "share_of_its_oxygens_on_Si": 0.14, "share_of_its_oxygens_on_Hf": 0.93}}, "Si_O_Si_bridges": 43, "oxygens_on_one_Si": 10, "O_O_bonds": 0}, "structure_from_the_learned_potentials": {"cell_angstrom": [10.5, 10.5, 29.0], "elements": "O O O Si O Si Si Si Si O O O Si O O Si O O Si O Si O O Si O Si O Si O Si O O O O O Si O O Si O Si O O O O O O Si O O O O O O O Si O Si Si Si Si O Si O O O O O Si O O O O Hf O Hf Hf O O O O O O O O O Hf Hf O O O Hf O Hf O O O O Hf O Hf O O O Hf O Hf Hf O O O O Hf Hf Hf O Hf Hf O Hf O O O Hf Hf Hf O O O Hf O Hf O O O O O O O O Hf O O O O O O Ga O O Ga O Ga Ga O Ga O O Ga O Sm O O Sm", "tags": "10100111100101111100001100001000111111010101001000010001111010110101010022122122122221112121112222212211211121221221111211112212122111212111122211111111111111111111", "positions_angstrom": [[0.492, 4.141, 10.383], [8.64, 5.703, 7.728], [2.604, 9.924, 9.171], [5.654, 4.928, 6.918], [6.681, 10.021, 9.027], [6.008, 0.986, 9.367], [10.421, 3.403, 11.71], [2.857, 5.618, 12.041], [1.626, 4.786, 9.451], [6.353, 4.644, 8.364], [8.553, 8.902, 7.609], [1.042, 2.414, 12.377], [1.719, 0.686, 8.709], [7.929, 0.564, 12.156], [8.583, 6.027, 14.556], [9.144, 10.042, 11.902], [4.821, 0.702, 10.454], [0.188, 10.48, 12.096], [2.967, 1.622, 6.14], [2.766, 3.223, 5.829], [8.082, 9.222, 9.107], [2.188, 3.916, 8.198], [7.65, 7.681, 9.476], [1.389, 0.978, 11.665], [8.873, 7.211, 5.581], [7.969, 4.474, 8.575], [9.904, 9.843, 5.569], [2.728, 4.519, 6.782], [0.788, 5.38, 14.763], [0.227, 0.651, 6.11], [0.451, 7.987, 6.95], [4.494, 1.259, 5.646], [9.411, 3.728, 15.327], [9.09, 9.685, 10.283], [8.046, 5.03, 10.117], [2.784, 8.383, 9.519], [1.288, 1.396, 10.08], [6.479, 6.952, 11.572], [8.563, 2.838, 6.187], [2.805, 0.326, 12.053], [8.208, 5.837, 6.157], [6.943, 2.044, 10.183], [2.876, 1.287, 7.734], [7.043, 2.896, 12.872], [8.455, 3.114, 7.8], [5.592, 3.574, 6.053], [3.078, 4.325, 12.953], [9.53, 8.482, 6.396], [0.432, 0.506, 7.725], [6.58, 5.996, 6.11], [1.726, 0.815, 5.447], [1.481, 8.165, 10.436], [4.114, 5.325, 7.044], [0.811, 6.047, 8.736], [7.326, 1.817, 5.771], [7.812, 6.592, 10.635], [5.01, 9.163, 12.19], [4.453, 0.203, 11.991], [4.981, 7.691, 11.519], [1.43, 6.865, 7.484], [7.688, 2.095, 11.647], [1.761, 5.754, 6.333], [9.794, 4.957, 14.308], [9.874, 4.438, 12.794], [8.563, 4.352, 5.501], [4.06, 6.66, 12.347], [5.712, 1.647, 7.885], [4.245, 7.96, 10.095], [5.797, 2.002, 6.314], [9.154, 6.878, 11.48], [2.737, 7.598, 8.115], [9.898, 2.016, 5.806], [8.22, 3.083, 21.739], [9.693, 10.082, 23.124], [4.743, 8.073, 18.803], [9.695, 3.082, 23.124], [1.856, 8.332, 22.021], [6.977, 8.393, 19.968], [0.489, 4.83, 23.491], [2.969, 6.582, 21.736], [4.832, 3.197, 15.069], [5.69, 6.584, 21.542], [8.548, 1.334, 23.552], [3.297, 4.832, 23.55], [8.218, 6.586, 21.74], [2.115, 6.561, 18.155], [5.78, 3.299, 19.372], [0.033, 9.61, 16.156], [0.488, 8.333, 23.494], [8.881, 8.415, 16.019], [5.689, 10.083, 21.543], [5.563, 9.884, 19.451], [4.674, 5.13, 19.057], [0.36, 6.514, 19.298], [0.443, 3.082, 21.536], [5.737, 1.332, 23.499], [2.971, 3.083, 21.735], [8.549, 8.335, 23.553], [4.443, 3.081, 23.126], [3.771, 0.077, 19.068], [7.106, 1.334, 22.028], [3.296, 1.333, 23.549], [3.988, 10.499, 16.542], [1.476, 1.264, 19.85], [7.108, 4.833, 22.026], [9.626, 2.527, 17.504], [6.054, 6.621, 19.384], [0.154, 10.108, 19.451], [0.44, 10.081, 21.537], [6.981, 4.843, 19.956], [0.441, 6.583, 21.537], [8.55, 4.835, 23.551], [7.874, 7.914, 14.4], [7.104, 8.334, 22.029], [1.858, 4.831, 22.021], [1.322, 10.325, 17.672], [2.901, 4.632, 18.287], [2.863, 1.322, 17.726], [9.318, 1.305, 19.668], [4.44, 10.082, 23.127], [1.546, 8.481, 19.832], [7.08, 3.143, 17.885], [9.677, 4.74, 19.322], [3.045, 3.743, 14.822], [1.857, 1.333, 22.02], [9.694, 6.583, 23.124], [9.619, 8.181, 19.123], [5.738, 4.832, 23.496], [4.126, 2.789, 18.313], [4.441, 6.581, 23.126], [5.692, 3.082, 21.542], [7.989, 1.3, 18.01], [1.426, 6.255, 12.391], [6.799, 1.169, 15.724], [3.296, 8.332, 23.548], [2.873, 5.127, 16.284], [0.488, 1.333, 23.491], [6.579, 1.301, 19.68], [1.677, 4.799, 19.929], [9.318, 10.196, 17.725], [0.15, 2.941, 19.421], [2.968, 10.083, 21.736], [8.217, 10.084, 21.74], [5.736, 8.332, 23.501], [10.29, 6.158, 17.31], [5.027, 0.994, 13.237], [9.17, 2.561, 11.19], [5.732, 10.192, 15.98], [6.224, 8.669, 15.088], [1.512, 8.196, 16.022], [1.295, 6.359, 16.221], [2.84, 5.245, 10.421], [6.074, 2.128, 14.247], [0.066, 2.345, 15.838], [1.939, 2.287, 15.689], [0.378, 7.049, 11.217], [1.61, 3.068, 18.027], [8.859, 8.924, 13.049], [8.189, 8.429, 17.897], [7.355, 6.721, 17.834], [8.602, 4.783, 17.363], [6.781, 9.905, 17.762], [10.267, 0.692, 15.14], [2.866, 8.638, 17.912]]}, "structure_after_r2SCAN": {"cell_angstrom": [10.5, 10.5, 29.0], "elements": "O O O Si O Si Si Si Si O O O Si O O Si O O Si O Si O O Si O Si O Si O Si O O O O O Si O O Si O Si O O O O O O Si O O O O O O O Si O Si Si Si Si O Si O O O O O Si O O O O Hf O Hf Hf O O O O O O O O O Hf Hf O O O Hf O Hf O O O O Hf O Hf O O O Hf O Hf Hf O O O O Hf Hf Hf O Hf Hf O Hf O O O Hf Hf Hf O O O Hf O Hf O O O O O O O O Hf O O O O O O Ga O O Ga O Ga Ga O Ga O O Ga O Sm O O Sm", "tags": "10100111100101111100001100001000111111010101001000010001111010110101010022122122122221112121112222212211211121221221111211112212122111212111122211111111111111111111", "positions_angstrom": [[0.559, 4.137, 10.348], [8.64, 5.703, 7.728], [2.57, 9.912, 9.184], [5.654, 4.928, 6.918], [6.681, 10.021, 9.027], [6.012, 0.985, 9.348], [10.46, 3.37, 11.624], [2.925, 5.612, 11.973], [1.667, 4.81, 9.427], [6.353, 4.644, 8.364], [8.553, 8.902, 7.609], [1.068, 2.42, 12.374], [1.719, 0.686, 8.709], [7.997, 0.554, 12.13], [8.734, 5.877, 14.576], [9.211, 10.034, 11.864], [4.809, 0.711, 10.408], [0.252, 10.469, 12.036], [2.967, 1.622, 6.14], [2.766, 3.223, 5.829], [8.082, 9.222, 9.107], [2.188, 3.916, 8.198], [7.655, 7.682, 9.489], [1.437, 0.989, 11.65], [8.873, 7.211, 5.581], [7.969, 4.474, 8.575], [9.904, 9.843, 5.569], [2.728, 4.519, 6.782], [0.925, 5.128, 14.641], [0.227, 0.651, 6.11], [0.451, 7.987, 6.95], [4.494, 1.259, 5.646], [9.535, 3.502, 15.098], [9.124, 9.677, 10.252], [8.048, 5.025, 10.119], [2.802, 8.374, 9.521], [1.34, 1.434, 10.074], [6.506, 6.969, 11.594], [8.563, 2.838, 6.187], [2.847, 0.35, 12.062], [8.208, 5.837, 6.157], [6.969, 2.022, 10.158], [2.876, 1.287, 7.734], [7.19, 2.926, 12.793], [8.455, 3.114, 7.8], [5.592, 3.574, 6.053], [3.25, 4.278, 12.787], [9.53, 8.482, 6.396], [0.432, 0.506, 7.725], [6.58, 5.996, 6.11], [1.726, 0.815, 5.447], [1.533, 8.119, 10.475], [4.114, 5.325, 7.044], [0.811, 6.047, 8.736], [7.326, 1.817, 5.771], [7.825, 6.587, 10.636], [5.044, 9.198, 12.166], [4.488, 0.235, 11.952], [5.008, 7.723, 11.508], [1.43, 6.865, 7.484], [7.773, 2.075, 11.577], [1.761, 5.754, 6.333], [9.905, 4.802, 14.187], [9.857, 4.445, 12.633], [8.563, 4.352, 5.501], [4.065, 6.709, 12.331], [5.712, 1.647, 7.885], [4.284, 7.984, 10.074], [5.797, 2.002, 6.314], [9.173, 6.862, 11.482], [2.737, 7.598, 8.115], [9.898, 2.016, 5.806], [8.439, 2.98, 21.514], [9.913, 9.979, 22.899], [4.962, 7.968, 18.652], [9.914, 2.979, 22.899], [2.075, 8.229, 21.796], [7.215, 8.298, 19.743], [0.708, 4.727, 23.267], [3.188, 6.479, 21.511], [5.044, 3.208, 14.989], [5.909, 6.481, 21.317], [8.767, 1.231, 23.328], [3.516, 4.729, 23.325], [8.437, 6.482, 21.515], [2.312, 6.435, 17.921], [5.984, 3.19, 19.153], [0.21, 9.493, 15.919], [0.708, 8.23, 23.27], [9.036, 8.33, 15.825], [5.908, 9.98, 21.318], [5.77, 9.789, 19.248], [4.907, 5.028, 18.8], [0.579, 6.409, 19.076], [0.662, 2.979, 21.311], [5.956, 1.229, 23.274], [3.19, 2.98, 21.511], [8.768, 8.232, 23.328], [4.662, 2.978, 22.901], [4.0, -0.026, 18.804], [7.326, 1.231, 21.803], [3.515, 1.23, 23.324], [4.184, 10.434, 16.274], [1.713, 1.166, 19.612], [7.327, 4.73, 21.801], [9.849, 2.377, 17.303], [6.266, 6.52, 19.176], [0.387, 9.991, 19.228], [0.659, 9.978, 21.312], [7.202, 4.734, 19.718], [0.66, 6.48, 21.312], [8.769, 4.732, 23.327], [8.004, 7.77, 14.256], [7.324, 8.231, 21.804], [2.078, 4.728, 21.796], [1.503, 10.233, 17.418], [3.117, 4.526, 18.068], [3.048, 1.238, 17.496], [9.543, 1.192, 19.479], [4.659, 9.979, 22.902], [1.768, 8.384, 19.602], [7.255, 2.982, 17.67], [9.914, 4.634, 19.102], [3.238, 3.629, 14.633], [2.076, 1.23, 21.795], [9.913, 6.48, 22.899], [9.836, 8.073, 18.934], [5.957, 4.729, 23.272], [4.313, 2.688, 18.119], [4.66, 6.478, 22.902], [5.912, 2.979, 21.317], [8.207, 1.179, 17.834], [1.464, 6.165, 12.36], [7.012, 1.074, 15.515], [3.515, 8.229, 23.323], [3.078, 5.028, 16.058], [0.708, 1.23, 23.267], [6.808, 1.191, 19.498], [1.924, 4.7, 19.714], [9.515, 10.065, 17.533], [0.36, 2.837, 19.198], [3.187, 9.98, 21.512], [8.436, 9.98, 21.515], [5.956, 8.229, 23.276], [10.483, 6.108, 17.108], [5.096, 1.064, 13.155], [9.252, 2.496, 11.062], [5.935, 10.113, 15.771], [6.375, 8.543, 14.931], [1.652, 8.057, 15.72], [1.477, 6.23, 16.001], [2.9, 5.307, 10.347], [6.247, 2.112, 14.146], [0.274, 2.211, 15.634], [2.156, 2.144, 15.492], [0.407, 6.998, 11.216], [1.806, 2.988, 17.79], [8.972, 8.899, 12.998], [8.393, 8.343, 17.718], [7.522, 6.669, 17.605], [8.727, 4.703, 17.098], [6.966, 9.824, 17.547], [10.467, 0.572, 14.914], [3.121, 8.538, 17.582]]}, "notes_on_the_results": {"known_limit": "Where our DFT code holds a lanthanide's 4f shell in the core, it uses pslibrary's PAW files with an added f projector. That projector was set by agreement with VASP, so a repeat in VASP isn't wholly independent. "}, "run_times": ["melt and quench of 2 cells with the learned potential PET-MAD, 64 runs (164 atoms): 2,119 to 5,181 s each on 4 vCPUs (AMD EPYC, Intel Xeon).", "r²SCAN relaxation in our DFT code, 128 runs (164 atoms): 123 to 855 s each on 16 vCPUs (AMD EPYC, Intel Xeon).", "HSE06 single point in our DFT code, 4 runs (164 atoms): 440 to 937 s each on 16 vCPUs (AMD EPYC, Intel Xeon)."]}